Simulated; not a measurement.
{"subject": "Diffusion of one Cu adatom on two layers of pseudomorphic Nb on Mo(110)", "series": ["Adatoms on two layers of pseudomorphic Nb on Mo(110), in which the adatom changes", "Cu adatoms on Mo(110), with a pseudomorphic cap beneath them, in which the cap changes"], "substrate": "The cell has Mo₄₈Nb₃₂ and one adatom, in 10.89 × 10.89 Å at 109°, and is 24.4 Å high. It was cut from the bcc crystal (a = 3.143 Å in r²SCAN+rVV10), with close-packed rows along x, and its lowest 32 atoms are held. The added element's arrangement is a chosen model, begun on the sites that continue the metal's own stacking, and wasn't compared with others, such as mixed, clustered or misfitted ones. The clean slab was relaxed in each semilocal method, also from one random shake, which found nothing lower by over 0.02 eV. No other reconstruction was tried, whatever the real face does.", "method": {"r²SCAN+rVV10": "Plane-wave PAW in the DFT code, with a cutoff of 450 eV (the middle of a smooth one), 3 × 3 k-points centred on Γ, Gaussian smearing of 0.15 eV extrapolated to zero, and a dipole correction. Sites and saddles were run without spin, unless a test of each found a lower magnetic state. Each site and saddle is converged to 0.03 eV/Å on DFT's own forces, and each saddle's DFT curvature along its path is negative or nearly zero, unless a doubt says otherwise. Forces had an SCF tolerance of 1e-6 eV an atom, which is looser than the default. Each energy had the default, and the program's search for lower electronic states.", "PBEsol": "Converged in the same way at its own lattice constant (-0.4%), with a cutoff of 420 eV. Its points began at r²SCAN+rVV10's, and it had no search of its own for other sites or paths.", "RPBE": "Converged in the same way at its own lattice constant (+1.0%), with a cutoff of 420 eV. Its points began at r²SCAN+rVV10's, and it had no search of its own for other sites or paths.", "search": "The learned potential PET-MAD-S v1.6.0 and then PET-OMat-S v1.0.0, corrected to this case's 11 r²SCAN+rVV10 points, proposed the structures. From 6 unlike places it found 1 site and traced 2 paths between sites, and 2 exchanges with one surface atom, of which DFT followed the lowest if it came within about 0.6 eV of the hops. Every energy here is DFT's, but which sites a saddle joins, and the stability of each point in other directions, rest on that corrected potential. An exchange that DFT didn't follow can still end far below the adatom's lowest site.", "left_out": "The energies have no zero-point or thermal part, and no spin–orbit coupling. The cell is neutral, and the surface has no defects but those named."}, "known_errors": ["No measurement on a strained, capped, alloyed or partly covered metal was compared. Against 87 measured barriers on flat faces, mostly of metals, r²SCAN+rVV10's median error is 26% (0.08 eV), more often too high than too low, which misses our mark of 20%. Between cases that share an adatom or a substrate and differ by over 0.1 eV, it has the right order in 169 of 186 pairs, with a mean error of 47% of the mean difference. The measurements have errors too, and those of different laboratories sometimes differ severalfold. On the 67 that all three have, the median errors are 25% in r²SCAN+rVV10, 26% in PBEsol and 19% in RPBE.", "Against 26 measured adsorption energies of metal atoms, nearly all on metals, r²SCAN+rVV10's median error is 26% (0.53 eV; always guessing the measured median gives 15%), and it binds too strongly in 21. That misses our mark of 10%.", "A harder search from other starts, begun on another potential, was made for 24 random cases of this sort. It changed none of 31 barriers by over 0.03 eV, and 2 more had a value in only one of the searches. Rearranged structures are only met by chance, and it met one over 0.1 eV below the usual search's lowest in 1 of those cases. In one its lowest site was 1.6 eV (20%) higher.", "In 15 random cases on flat metals, two more layers with a finer k-mesh and more vacuum changed barriers by a mean of 0.01 eV (2% of their mean size) and at most 0.03 eV, and adsorption energies by a mean of 0.04 eV (1% or less of their mean size) and at most 0.14 eV. In 1 case the larger cell gave no barrier. In one more the two cells' lowest sites were unlike structures, 2.8 eV apart.", "In 11 random cases on flat metals, a wider cell changed barriers by a mean of 0.01 eV (3% of their mean size) and at most 0.07 eV, and adsorption energies by a mean of 0.04 eV (1% of their mean size) and at most 0.11 eV. In one more the two cells' lowest sites were unlike structures, 1.1 eV apart."], "meanings": "An adsorption energy is from the clean slab and the free atom, and is negative where the atom binds. A barrier for hopping is the highest saddle on the lowest route that was found from the adatom's lowest site to a copy of it, less that site's energy. A structure counts as rearranged, and not as a site, if an atom of the slab has left its place, or if the adatom lies over 2 Å below where it would touch the slab from above (by covalent radii).", "energies_eV": {"barrier for hopping, in the easiest direction": {"r²SCAN+rVV10": 0.243, "PBEsol": 0.257, "RPBE": 0.214}, "adsorption energy": {"r²SCAN+rVV10": -3.786, "PBEsol": -3.738, "RPBE": -3.008}}, "agreement_between_methods": ["The barrier for hopping spans 0.043 eV among these 3 methods, or 18% of their mean size.", "The adsorption energy spans 0.778 eV among these 3 methods, or 22% of their mean size.", "They agree on the sign of each energy that more than one of them gives."], "rates_per_second": {"about": "At 25, 100, 250 and 400 °C, for crossing one copy of that saddle from the site that its barrier counts from, by transition-state theory with no tunnelling or recrossing. Every method takes r²SCAN+rVV10's prefactors, which treat the adatom alone, on a held slab, as a quantum harmonic oscillator. The prefactors haven't been checked against measurements, and an error of 0.1 eV in a barrier changes a rate 49-fold at 25 °C and 5.6-fold at 400 °C.", "hopping, in the easiest direction": {"prefactor": "1.2e12, 1.2e12, 1.2e12, 1.2e12 (from vibrations of 1.1, 3.1 and 5.2 THz at the site, and 2.8 and 5.4 THz across the saddle)", "r²SCAN+rVV10": "9.1e7, 6.1e8, 5.3e9, 1.8e10", "PBEsol": "5.3e7, 4.0e8, 3.9e9, 1.4e10", "RPBE": "2.8e8, 1.5e9, 1.0e10, 2.9e10", "fastest_over_slowest": "5.3, 3.8, 2.6, 2.1"}}, "routes_in_r²SCAN+rVV10": {"barrier for hopping, in the easiest direction": "Routes of this height span the whole plane. On the corrected potential one of them has 1 move, of 2.7 Å, and advances by (-0.9, 2.6) Å."}, "sites_and_saddles_in_r²SCAN+rVV10": {"lowest site": {"place": "a long bridge (the lattice's own site)", "nearest_neighbours_A": "2 Nb at 2.57, 1 Nb at 2.94, 1 Nb at 2.95", "height_over_the_clean_slab's_outermost_atom_A": 1.99, "most_displaced_atom_of_the_slab": "Nb, by 0.05 Å", "adatom's_Bader_charge_e": -0.41, "adatom's_Hirshfeld_moment_muB": 0.0, "change_in_the_work_function_eV": -0.19, "atoms_around_the_adatom_A": "Cu 0.00 0.00 0.00; Nb -0.93 -1.32 -2.00; Nb 0.94 1.32 -2.00; Nb -1.80 1.27 -1.96; Nb 1.81 -1.28 -1.96; Nb -3.63 -1.29 -1.97; Nb 0.00 3.85 -1.97; Nb 0.01 -3.86 -1.98; Nb 3.64 1.28 -1.98"}, "saddle of the hop": {"energy_over_the_lowest_site_eV": 0.243, "place": "a short bridge", "nearest_neighbours_A": "2 Nb at 2.53", "height_over_the_clean_slab's_outermost_atom_A": 2.06, "most_displaced_atom_of_the_slab": "Nb, by 0.07 Å", "adatom's_Bader_charge_e": -0.39, "adatom's_Hirshfeld_moment_muB": 0.0, "change_in_the_work_function_eV": -0.21, "adatom's_rough_share_of_the_motion_along_the_path": 0.97, "atoms_around_the_adatom_A": "Cu 0.00 0.00 0.00; Nb -0.48 1.33 -2.11; Nb 0.48 -1.33 -2.11; Nb -2.24 -1.28 -2.00; Nb 2.24 1.28 -2.00; Nb -3.19 1.30 -2.04; Nb 3.19 -1.30 -2.04"}}, "clean_surface": {"work_function_eV": {"r²SCAN+rVV10": 4.85, "PBEsol": 4.76, "RPBE": 4.51}, "top_layer's_d_band_centre_from_the_Fermi_level_eV": {"r²SCAN+rVV10": {"Nb": 0.97}}}, "free_atom": {"moment_muB": {"r²SCAN+rVV10": 1.0, "PBEsol": 1.0, "RPBE": 1.0}}, "run_times": ["r²SCAN+rVV10 relaxation of a bulk metal in the DFT code (1 atoms): 9 s on 8 vCPUs (AMD EPYC).", "r²SCAN+rVV10 relaxation of a clean slab (80 atoms): 696 s on 16 vCPUs (AMD EPYC).", "search for sites and paths on the learned potential PET-MAD-S v1.6.0 (81 atoms): 169 s on 8 vCPUs (AMD EPYC).", "r²SCAN+rVV10 single points that steer the search in the DFT code, 3 runs (81 atoms): 64 to 602 s each on 16 vCPUs (AMD EPYC, AMD EPYC 9755).", "search for sites and paths on the learned potential PET-OMat-S v1.0.0, corrected to the DFT points so far, 3 runs (81 atoms): 85 to 298 s each on 8 vCPUs (AMD EPYC).", "r²SCAN+rVV10 points that settle a minimum, and its search for lower states, in the DFT code (81 atoms): 942 s on 16 vCPUs (Intel Xeon).", "r²SCAN+rVV10 points that settle a saddle, and its search for lower states, in the DFT code (81 atoms): 1,566 s on 16 vCPUs (Intel Xeon).", "r²SCAN+rVV10 single point of a clean slab, with the search for lower states, in the DFT code (80 atoms): 471 s on 16 vCPUs (AMD EPYC).", "r²SCAN+rVV10 states of a free atom in the DFT code (1 atoms): 31 s on 8 vCPUs (AMD EPYC).", "r²SCAN+rVV10 single points for the adatom's vibrations in the DFT code, 2 runs (81 atoms): 278 to 681 s each on 16 vCPUs (AMD EPYC 9755, AMD EPYC 9R45).", "PBEsol relaxation of a bulk metal in the DFT code (1 atoms): 7 s on 8 vCPUs (AMD EPYC).", "PBEsol relaxation of a clean slab, 2 runs (80 atoms): 24 to 257 s each on 16 vCPUs (AMD EPYC).", "PBEsol single point of a clean slab, with the search for lower states, in the DFT code (80 atoms): 230 s on 16 vCPUs (AMD EPYC).", "PBEsol states of a free atom in the DFT code (1 atoms): 11 s on 8 vCPUs (AMD EPYC).", "PBEsol points that settle a minimum, and its search for lower states, in the DFT code (81 atoms): 440 s on 16 vCPUs (Intel Xeon 6975P-C).", "PBEsol points that settle a saddle, and its search for lower states, in the DFT code (81 atoms): 559 s on 16 vCPUs (AMD EPYC 9755).", "RPBE relaxation of a bulk metal in the DFT code (1 atoms): 7 s on 8 vCPUs (AMD EPYC).", "RPBE relaxation of a clean slab, 2 runs (80 atoms): 29 to 283 s each on 16 vCPUs (AMD EPYC).", "RPBE single point of a clean slab, with the search for lower states, in the DFT code (80 atoms): 244 s on 16 vCPUs (AMD EPYC).", "RPBE states of a free atom in the DFT code (1 atoms): 11 s on 8 vCPUs (AMD EPYC).", "RPBE points that settle a minimum, and its search for lower states, in the DFT code (81 atoms): 278 s on 16 vCPUs (AMD EPYC).", "RPBE points that settle a saddle, and its search for lower states, in the DFT code (81 atoms): 464 s on 16 vCPUs (Intel Xeon)."]}